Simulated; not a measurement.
{"formula": "NbPd3", "space_group": "I4/mmm", "property": "surface energy and work function", "of": {"face": "(1 0 1)", "terminations": ["Pd, with Pd at 0.88 Å and Nb at 1.75 Å beneath it as cut", "Pd, with Nb at 0.88 Å beneath it as cut"]}, "method": {"name": "r²SCAN on a slab", "program": "dft", "known_error": "In our r²SCAN tests, work functions were 0.2 eV too low on average and up to 0.7 (37 faces of 16 crystals), and five elements' mean surface energies within 21% of measurement; compounds' are untested."}, "notes": ["The surface stress is rough: in our test on one face of a metal, it went from 0.8 to 1.9 N/m with the mesh and the thickness.", "The cut breaks 34.5 Pd–Pd (2.76 to 2.80 Å) and 23.0 Nb–Pd (2.76 to 2.80 Å) bonds per nm², for the two new faces together.", "The slab's two sides differ, so its energy and stress are their means, and any pair of numbers is in the order of the terminations.", "The slab is bare and stoichiometric. A learned potential (PET-OMat) chose its cut and starting positions, from which r²SCAN relaxed it, with its middle held. A reconstruction may have been missed, and no other thickness was tried."], "values": {"mean_surface_energy_J_per_m2": 2.33, "work_function_eV": [4.55, 4.49], "mean_tensile_surface_stress_averaged_over_directions_N_per_m": 2.5, "outer_atoms_move_out_from_slab_middle_A": [{"Pd": -0.09}, {"Pd": -0.04}]}, "structure": {"cell": {"a": 3.901, "c": 8.027}, "sites": [["Nb", "2a", 0, 0, 0], ["Pd", "2b", 0, 0, 0.5], ["Pd", "4d", 0, 0.5, 0.25]], "relaxed_in": "r²SCAN", "starting_structure": "a measured one from the Crystallography Open Database", "slab": {"atoms": 16, "thickness_A": 14.0, "surface_cell": {"a": 3.9, "b": 4.87, "gamma": 113.6}}}, "ground_state": {"method": "r²SCAN", "program": "dft", "energy_above_hull_meV_per_atom": 0, "magnetic_order": "none"}, "notes_on_the_results": {"notes": ["Another cut of this face gives 2.3 J/m²."]}, "run_times": {"this_property": ["The learned potential PET-OMat, first guess at the structure, which DFT may not use (4 atoms): 9 s on 4 vCPUs (AMD EPYC).", "The learned potential PET-OMat, screening and relaxations of candidate slabs, 3 runs (at most 112 atoms): from 23 s (1 face) to 2.0 min (13 faces) on 16 vCPUs (AMD EPYC), summing to 2.8 min.", "r²SCAN relaxation in a fixed cell, 5 runs (cell with vacuum): from 42 s (16 atoms, 100 k-points, 4 steps) to 5.4 min (32 atoms, 49 k-points, 7 steps) on 16 vCPUs, summing to 13 min.", "r²SCAN single point, 5 runs: from 34 s (8 atoms, 1,700 k-points) to 3.2 min (32 atoms, 100 k-points, cell with vacuum) on 16 vCPUs, summing to 6.3 min.", "r²SCAN single point, 5 runs: from 64 s (4 atoms, 3,332 k-points) to 3.5 min (8 atoms, 1,862 k-points) on 4 vCPUs, summing to 10 min.", "Together these used 6.7 vCPU-hours.", "These runs were for 5 cuts of its faces together."]}}